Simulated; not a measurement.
{"formula": "AgTaO3", "space_group": "R3c", "property": "infrared spectrum", "method": {"name": "r²SCAN, from the harmonic vibrations at Γ and the Born charges", "program": "dft", "known_error": "In our tests of r²SCAN on 200 measured infrared and Raman lines of 41 crystals, half of the frequencies were within 1.6% and nine in ten within 7%, soft ones worst, but no intensity was compared with a measurement."}, "notes": ["By symmetry, the optical modes are 4A1 + 9E, seen in both Raman and infrared spectra; and 5A2, seen in neither.", "Only a few kinds of bond are examined in naming a mode's motion, so it may also stretch others.", "The lines are at their harmonic, transverse frequencies. Stability away from Γ wasn't calculated. Intensities are areas, averaged over directions and for a mole of the formula as it's written. A relative one has the largest as 100, and is null where symmetry forbids the line. Brackets give the direction of the field that is absorbed. Only the main shares of the kinetic energy are given.", "The values leave out spin–orbit coupling.", "The remaining notes are on the crystal's structure and ground state.", "The crystal's structure is within 0.1 Å of space group R-3c.", "r²SCAN puts Cu's and Ag's filled d levels too high, so such a compound's gap is typically 0.8 to 1.5 eV too narrow, and can close."], "caution": "Some of these results are doubtful; see the notes after them.", "structure": {"cell": {"a": 5.522, "c": 13.766}, "sites": [["Ag", "6a", 0, 0, 0], ["Ta", "6a", 0, 0, 0.2511], ["O", "18b", -0.0006, 0.4417, 0.4982]], "relaxed_in": "r²SCAN", "starting_structure": "a measured one from the Crystallography Open Database"}, "values": {"infrared_active_lines": 13, "strongest_line_cm-1": 133, "its_intensity_km_per_mol": 2012, "total_intensity_km_per_mol": 9691, "highest_polar_longitudinal_frequency_cm-1": 770, "lines": [{"frequency_cm-1": 53, "symmetry": "A1 (∥ c)", "relative_intensity": 78, "raman_active": true, "kinetic_energy": "O 48%, Ta 39%"}, {"frequency_cm-1": 54, "symmetry": "E (⊥ c)", "relative_intensity": 84, "raman_active": true, "kinetic_energy": "Ta 46%, O 31%, Ag 23%"}, {"frequency_cm-1": 73, "symmetry": "A2", "relative_intensity": null, "raman_active": false, "kinetic_energy": "Ag 100%"}, {"frequency_cm-1": 81, "symmetry": "E (⊥ c)", "relative_intensity": 4, "raman_active": true, "kinetic_energy": "O 70%, Ag 24%"}, {"frequency_cm-1": 85, "symmetry": "A1 (∥ c)", "relative_intensity": 31, "raman_active": true, "kinetic_energy": "Ag 55%, O 38%"}, {"frequency_cm-1": 101, "symmetry": "E (⊥ c)", "relative_intensity": 0, "raman_active": true, "kinetic_energy": "Ag 79%, O 21%"}, {"frequency_cm-1": 133, "symmetry": "E (⊥ c)", "relative_intensity": 100, "raman_active": true, "kinetic_energy": "O 56%, Ag 39%"}, {"frequency_cm-1": 208, "symmetry": "E (⊥ c)", "relative_intensity": 1, "raman_active": true, "kinetic_energy": "O 88%"}, {"frequency_cm-1": 219, "symmetry": "A1 (∥ c)", "relative_intensity": 0, "raman_active": true, "kinetic_energy": "O 100%"}, {"frequency_cm-1": 234, "symmetry": "A2", "relative_intensity": null, "raman_active": false, "kinetic_energy": "Ta 79%, O 21%"}, {"frequency_cm-1": 258, "symmetry": "E (⊥ c)", "relative_intensity": 32, "raman_active": true, "kinetic_energy": "Ta 79%, O 21%"}, {"frequency_cm-1": 282, "symmetry": "A2", "relative_intensity": null, "raman_active": false, "kinetic_energy": "O 79%, Ta 21%"}, {"frequency_cm-1": 395, "symmetry": "A2", "relative_intensity": null, "raman_active": false, "kinetic_energy": "O 100%"}, {"frequency_cm-1": 422, "symmetry": "E (⊥ c)", "relative_intensity": 0, "raman_active": true, "kinetic_energy": "O 100%"}, {"frequency_cm-1": 511, "symmetry": "A1 (∥ c)", "relative_intensity": 55, "raman_active": true, "kinetic_energy": "O 100%", "motion": "stretches Ta–O"}, {"frequency_cm-1": 526, "symmetry": "E (⊥ c)", "relative_intensity": 95, "raman_active": true, "kinetic_energy": "O 100%", "motion": "stretches Ta–O"}, {"frequency_cm-1": 587, "symmetry": "E (⊥ c)", "relative_intensity": 0, "raman_active": true, "kinetic_energy": "O 100%", "motion": "stretches Ta–O"}, {"frequency_cm-1": 927, "symmetry": "A2", "relative_intensity": null, "raman_active": false, "kinetic_energy": "O 100%", "motion": "stretches Ta–O"}]}, "ground_state": {"method": "r²SCAN", "program": "dft", "energy_above_hull_meV_per_atom": 0, "magnetic_order": "none"}, "notes_on_the_results": {"notes": ["The second strongest line, at 526 cm⁻¹, is 95% as strong as the strongest, so a small error could make them change places.", "The Born charges, as means over directions and each element's atoms, are 1.41 for Ag, 8.54 for Ta and −3.32 for O. A line's dipole needn't follow from the mean Born charges, since their principal values run from −6.29 to −1.76 for O.", "The polar mode at 53 cm⁻¹ is so soft that a small error in the forces would move it far."]}, "run_times": {"this_property": ["r²SCAN DFPT Γ-point phonons, permittivity and Born charges with their ground state (10 atoms, 5×5×5 k-mesh, further k-points of its own for the field's response): 41 s on 16 vCPUs (Intel Xeon).", "r²SCAN DFPT Γ-point phonons with their ground state (10 atoms, 8×8×8 k-mesh): 35 s on 16 vCPUs (AMD EPYC).", "Together these used 20 vCPU-minutes."]}}